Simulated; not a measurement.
{"formula": "C2H7NS", "space_group": "Cc", "property": "phonon spectrum", "method": {"name": "harmonic phonons by finite displacements in r²SCAN+rVV10", "program": "The DFT code for the forces and phonopy 4.13 for the dynamical matrices, with our own scripts for the force constants, their interpolation and the sums", "known_error": "In our tests of r²SCAN on insulators without moments, the highest optical frequency at Γ, without any longitudinal shift, was typically 1.3% from the measured one (91 crystals) and the entropy at 298 K 1.2% (62), with nine in ten within about 6 and 4%, but one soft polar mode was 30% too low. Those tests had phonopy's usual interpolation, and not this one, which hasn't been tested against measurement. It's least sure for the softest sound waves, which it can make too stiff or too soft, and so for the displacements, above all in layers, chains or molecules."}, "notes": ["The force constants are from frozen waves at 6 distinct wavevectors, on a superlattice that is at least 10 Å across. One further wave was calculated apart, and the interpolation doesn't use it.", "The LO–TO splitting is from Born charges and ε∞ found by perturbation theory with r²SCAN.", "The sums over the modes are given whether or not the crystal survives to each temperature, and leave out anharmonicity and thermal expansion.", "The low modes, which move whole molecules or free atoms against one another, weren't tested against measurement.", "An instability between the calculated wavevectors could be missed, as could a weak one to a uniform strain.", "The Debye temperature is that of a Debye spectrum with the same mean frequency, and can lie far from the usual one, which rests on the sound waves.", "Wavevectors q are in the reciprocal axes of the conventional cell. After ≡ comes the shortest equivalent one.", "The remaining notes are on the crystal's structure and ground state.", "In a crystal of molecules, the gap in r²SCAN+rVV10 was typically 35 to 45% narrower than by G₀W₀ in our tests."], "caution": "Some of these results are doubtful; see the notes after them.", "structure": {"cell": {"a": 5.199, "b": 9.13, "c": 8.779, "beta": 100.13}, "sites": [["C", "4a", 0, 0.0039, 0], ["C", "4a", 0.2334, 0.4895, 0.8978], ["H", "4a", -0.0212, 0.3726, 0.244], ["H", "4a", 0.0829, 0.4628, 0.9661], ["H", "4a", 0.1428, 0.0354, 0.9282], ["H", "4a", 0.151, 0.2891, 0.4018], ["H", "4a", 0.2325, 0.4036, 0.8111], ["H", "4a", 0.3031, 0.3414, 0.2496], ["H", "4a", 0.4949, 0.4072, 0.5829], ["N", "4a", 0.1622, 0.3694, 0.3169], ["S", "4a", 0.0985, 0.1665, 0.6019]], "relaxed_in": "r²SCAN+rVV10", "starting_structure": "a measured one from the Crystallography Open Database"}, "values": {"has_imaginary_modes": null, "highest_frequency_cm-1": 3088, "optical_frequencies_at_gamma_cm-1": [25, 58, 74, 108, 126, 149, 160, 169, 202, 255, 258, 268, 282, 393, 414, 556, 565, 753, 756, 766, 769, 952, 959, 959, 970, 1025, 1029, 1077, 1087, 1154, 1167, 1273, 1275, 1298, 1304, 1360, 1363, 1386, 1388, 1454, 1464, 1484, 1489, 1538, 1540, 1619, 1630, 1645, 1653, 2777, 2820, 2831, 2840, 2888, 2934, 3007, 3008, 3032, 3034, 3048, 3050, 3087, 3088], "frequencies_at_zone_boundary_cm-1": {"q = (1, 0, 0) ≡ (0, 1, 0)": [33, 40, 63, 76, 86, 107, 109, 120, 138, 142, 147, 192, 245, 273, 293, 295, 386, 411, 558, 565, 756, 760, 765, 769, 945, 949, 956, 965, 1024, 1029, 1087, 1096, 1161, 1169, 1270, 1281, 1298, 1303, 1358, 1361, 1385, 1390, 1452, 1463, 1485, 1489, 1538, 1540, 1618, 1627, 1645, 1648, 2777, 2828, 2833, 2851, 2900, 2911, 3008, 3010, 3033, 3035, 3047, 3050, 3087, 3088], "q = (0, 0, 1/2)": [36, 36, 49, 49, 71, 71, 102, 102, 147, 147, 189, 189, 266, 266, 283, 283, 407, 407, 561, 561, 755, 755, 768, 768, 956, 956, 965, 965, 1027, 1027, 1083, 1083, 1160, 1160, 1274, 1274, 1301, 1301, 1362, 1362, 1387, 1387, 1459, 1459, 1487, 1487, 1539, 1539, 1623, 1623, 1650, 1650, 2824, 2824, 2839, 2839, 2932, 2932, 3008, 3008, 3033, 3033, 3049, 3049, 3088, 3088], "q = (1, 0, 1/2) ≡ (0, 1, 1/2)": [38, 38, 49, 49, 86, 86, 134, 134, 149, 149, 162, 162, 264, 264, 287, 287, 400, 400, 561, 561, 758, 758, 766, 766, 947, 947, 961, 961, 1026, 1026, 1092, 1092, 1165, 1165, 1275, 1275, 1301, 1301, 1359, 1359, 1387, 1387, 1457, 1457, 1488, 1488, 1538, 1538, 1622, 1622, 1647, 1647, 2807, 2807, 2834, 2834, 2908, 2908, 3010, 3010, 3034, 3034, 3049, 3049, 3088, 3088], "q = (1/2, 1/2, 1/2)": [39, 51, 70, 78, 85, 96, 123, 139, 144, 160, 164, 201, 251, 266, 278, 290, 402, 404, 562, 574, 752, 756, 767, 768, 948, 960, 962, 968, 1025, 1026, 1088, 1099, 1167, 1170, 1267, 1274, 1287, 1290, 1359, 1361, 1380, 1382, 1462, 1464, 1485, 1486, 1536, 1540, 1617, 1625, 1637, 1645, 2785, 2788, 2872, 2874, 2906, 2923, 3008, 3009, 3033, 3034, 3049, 3049, 3088, 3088], "q = (1/2, 1/2, 0)": [41, 56, 58, 75, 92, 105, 123, 126, 144, 163, 178, 184, 252, 271, 278, 292, 391, 412, 568, 568, 751, 756, 767, 769, 949, 957, 964, 968, 1024, 1028, 1087, 1101, 1160, 1175, 1268, 1273, 1288, 1290, 1358, 1362, 1380, 1382, 1460, 1467, 1484, 1486, 1538, 1539, 1618, 1624, 1641, 1643, 2786, 2788, 2867, 2880, 2908, 2922, 3008, 3009, 3033, 3035, 3048, 3050, 3087, 3088]}, "dispersion_cm-1": {"(ζ, 0, 0)": {"ζ = 0": [0, 0, 0, 25, 58, 74, 108, 126, 149, 160, 186, 202, 255, 266, 274, 282, 393, 423, 556, 565, 753, 756, 767, 769, 952, 959, 959, 970, 1026, 1029, 1077, 1088, 1154, 1167, 1273, 1275, 1299, 1304, 1360, 1363, 1386, 1388, 1454, 1465, 1485, 1489, 1538, 1541, 1619, 1630, 1645, 1653, 2777, 2820, 2840, 2885, 2932, 2934, 3007, 3008, 3032, 3034, 3048, 3050, 3087, 3088], "ζ = 1/2*": [53, 56, 65, 77, 80, 111, 123, 138, 143, 157, 168, 188, 261, 262, 280, 289, 392, 412, 568, 569, 752, 756, 767, 769, 955, 957, 961, 966, 1024, 1028, 1090, 1099, 1161, 1175, 1270, 1272, 1288, 1289, 1358, 1361, 1380, 1382, 1460, 1467, 1484, 1485, 1538, 1539, 1620, 1622, 1641, 1642, 2786, 2788, 2868, 2879, 2910, 2923, 3008, 3009, 3033, 3035, 3048, 3050, 3087, 3088], "ζ = 1": [33, 40, 63, 76, 86, 107, 109, 120, 138, 142, 147, 192, 245, 273, 293, 295, 386, 411, 558, 565, 756, 760, 765, 769, 945, 949, 956, 965, 1024, 1029, 1087, 1096, 1161, 1169, 1270, 1281, 1298, 1303, 1358, 1361, 1385, 1390, 1452, 1463, 1485, 1489, 1538, 1540, 1618, 1627, 1645, 1648, 2777, 2828, 2833, 2851, 2900, 2911, 3008, 3010, 3033, 3035, 3047, 3050, 3087, 3088]}, "(0, ζ, 0)": {"ζ = 0": [0, 0, 0, 25, 58, 78, 108, 126, 149, 160, 169, 207, 258, 265, 268, 282, 394, 414, 556, 566, 753, 756, 766, 770, 952, 959, 961, 971, 1025, 1030, 1077, 1087, 1154, 1167, 1274, 1275, 1298, 1304, 1360, 1363, 1386, 1388, 1454, 1464, 1484, 1489, 1538, 1540, 1619, 1630, 1645, 1653, 2777, 2829, 2831, 2868, 2888, 2934, 3007, 3009, 3032, 3034, 3048, 3050, 3087, 3088], "ζ = 1/2*": [20, 39, 47, 64, 75, 86, 107, 125, 145, 154, 158, 197, 249, 266, 285, 287, 390, 413, 557, 565, 754, 759, 765, 770, 951, 954, 957, 967, 1024, 1029, 1082, 1092, 1158, 1168, 1273, 1278, 1298, 1304, 1359, 1362, 1385, 1389, 1453, 1464, 1484, 1489, 1537, 1540, 1619, 1629, 1645, 1650, 2777, 2828, 2832, 2859, 2893, 2923, 3008, 3010, 3033, 3035, 3048, 3050, 3087, 3088], "ζ = 1": [33, 40, 63, 76, 86, 107, 109, 120, 138, 142, 147, 192, 245, 273, 293, 295, 386, 411, 558, 565, 756, 760, 765, 769, 945, 949, 956, 965, 1024, 1029, 1087, 1096, 1161, 1169, 1270, 1281, 1298, 1303, 1358, 1361, 1385, 1390, 1452, 1463, 1485, 1489, 1538, 1540, 1618, 1627, 1645, 1648, 2777, 2828, 2833, 2851, 2900, 2911, 3008, 3010, 3033, 3035, 3047, 3050, 3087, 3088]}, "(0, 0, ζ)": {"ζ = 0": [0, 0, 0, 25, 58, 74, 108, 126, 149, 162, 172, 202, 255, 268, 282, 291, 393, 420, 557, 565, 754, 756, 766, 769, 952, 959, 960, 970, 1026, 1029, 1077, 1088, 1154, 1167, 1273, 1275, 1299, 1304, 1360, 1363, 1386, 1388, 1454, 1465, 1484, 1489, 1538, 1541, 1619, 1630, 1645, 1653, 2820, 2829, 2838, 2840, 2931, 2934, 3007, 3008, 3032, 3034, 3048, 3050, 3087, 3088], "ζ = 1/4*": [21, 22, 42, 49, 57, 66, 99, 124, 146, 154, 181, 195, 261, 267, 281, 289, 397, 416, 559, 564, 755, 756, 767, 769, 953, 958, 962, 969, 1026, 1028, 1079, 1087, 1156, 1165, 1274, 1275, 1300, 1303, 1361, 1363, 1386, 1388, 1455, 1463, 1485, 1488, 1538, 1541, 1620, 1627, 1647, 1652, 2821, 2828, 2838, 2840, 2931, 2934, 3007, 3008, 3033, 3034, 3048, 3050, 3087, 3088], "ζ = 1/2": [36, 36, 49, 49, 71, 71, 102, 102, 147, 147, 189, 189, 266, 266, 283, 283, 407, 407, 561, 561, 755, 755, 768, 768, 956, 956, 965, 965, 1027, 1027, 1083, 1083, 1160, 1160, 1274, 1274, 1301, 1301, 1362, 1362, 1387, 1387, 1459, 1459, 1487, 1487, 1539, 1539, 1623, 1623, 1650, 1650, 2824, 2824, 2839, 2839, 2932, 2932, 3008, 3008, 3033, 3033, 3049, 3049, 3088, 3088]}}, "density_of_states": {"bin_width_cm-1": 200, "percent_of_modes": [18, 8, 5, 6, 6, 9, 12, 9, 6, 0, 0, 0, 0, 2, 7, 12]}, "mean_frequency_cm-1": 1294, "mean_frequency_by_element_cm-1": {"C": 761, "H": 1686, "N": 687, "S": 219}, "debye_temperature_of_the_mean_frequency_K": 2482, "widest_gap_cm-1": 1124, "branch_groups": [{"branches": 12, "range_cm-1": [0, 208], "kinetic_energy_percent": {"C": 35, "S": 33, "H": 19, "N": 14}}, {"branches": 4, "range_cm-1": [245, 312], "kinetic_energy_percent": {"N": 36, "S": 25, "H": 22, "C": 18}}, {"branches": 2, "range_cm-1": [386, 426], "kinetic_energy_percent": {"N": 40, "S": 30, "H": 17, "C": 13}}, {"branches": 2, "range_cm-1": [556, 574], "kinetic_energy_percent": {"H": 99}}, {"branches": 4, "range_cm-1": [751, 770], "kinetic_energy_percent": {"H": 52, "C": 37}}, {"branches": 4, "range_cm-1": [945, 971], "kinetic_energy_percent": {"H": 50, "C": 37, "N": 12}}, {"branches": 2, "range_cm-1": [1024, 1030], "kinetic_energy_percent": {"C": 61, "H": 25, "N": 14}}, {"branches": 2, "range_cm-1": [1077, 1101], "kinetic_energy_percent": {"H": 96}}, {"branches": 2, "range_cm-1": [1154, 1175], "kinetic_energy_percent": {"H": 74, "C": 20}}, {"branches": 2, "range_cm-1": [1267, 1281], "kinetic_energy_percent": {"H": 77, "C": 19}}, {"branches": 2, "range_cm-1": [1287, 1304], "kinetic_energy_percent": {"H": 78, "C": 19}}, {"branches": 2, "range_cm-1": [1358, 1363], "kinetic_energy_percent": {"H": 84, "N": 12}}, {"branches": 2, "range_cm-1": [1380, 1390], "kinetic_energy_percent": {"H": 73, "C": 23}}, {"branches": 2, "range_cm-1": [1452, 1467], "kinetic_energy_percent": {"H": 92}}, {"branches": 2, "range_cm-1": [1484, 1489], "kinetic_energy_percent": {"H": 92}}, {"branches": 2, "range_cm-1": [1536, 1542], "kinetic_energy_percent": {"H": 89, "N": 11}}, {"branches": 2, "range_cm-1": [1617, 1630], "kinetic_energy_percent": {"H": 97}}, {"branches": 2, "range_cm-1": [1637, 1653], "kinetic_energy_percent": {"H": 98}}, {"branches": 6, "range_cm-1": [2777, 2935], "kinetic_energy_percent": {"H": 93}}, {"branches": 2, "range_cm-1": [3007, 3010], "kinetic_energy_percent": {"H": 95}}, {"branches": 2, "range_cm-1": [3032, 3035], "kinetic_energy_percent": {"H": 95}}, {"branches": 2, "range_cm-1": [3047, 3051], "kinetic_energy_percent": {"H": 91}}, {"branches": 2, "range_cm-1": [3087, 3088], "kinetic_energy_percent": {"H": 90}}], "zero_point_energy_meV_per_atom": 240.6, "vibrational_free_energy_meV_per_atom": {"50 K": 240, "100 K": 239, "200 K": 233, "298 K": 224, "600 K": 180, "1000 K": 88}, "vibrational_entropy_J_per_K_mol_atoms": {"50 K": 1.5, "100 K": 3.8, "200 K": 7.4, "298 K": 10.3, "600 K": 17.8, "1000 K": 26.0}, "isochoric_heat_capacity_J_per_K_mol_atoms": {"50 K": 2.3, "100 K": 4.2, "200 K": 6.3, "298 K": 8.2, "600 K": 13.7, "1000 K": 18.2}, "isochoric_specific_heat_at_298_K_J_per_g_K": 1.17, "mean_on_site_force_constant_N_per_m": {"C": 759, "H": 221, "N": 863, "S": 165}, "rms_displacement_along_one_axis_at_298_K_Å": null, "rms_displacement_along_one_axis_at_0_K_Å": null, "rms_displacement_by_axis_at_298_K_Å": null}, "ground_state": {"method": "r²SCAN+rVV10", "program": "dft", "energy_above_hull_meV_per_atom": 79, "magnetic_order": "none"}, "notes_on_the_results": {"notes": ["For the interpolation, each force constant, apart from the dipoles' part, which is summed by Ewald's method, is shared among its pair's periodic images, with weights that fall as the seventh power of their distance, and the shares are then adjusted to meet Born and Huang's conditions of rotational invariance and zero stress. That leaves the modes at the superlattice's own wavevectors as they were calculated.", "Calculated apart, the lowest mode is 7 cm⁻¹ at q = (0, 2/5, 0), where the interpolation gives 17.", "The mode of 25 cm⁻¹ at Γ is within the calculation's noise of zero, and so might be imaginary.", "The optical frequencies at Γ are without the shift of the longitudinal modes, which takes none above the highest.", "The zone's boundary is listed only where a wave doubles the cell. The softest mode there has 41% of its kinetic energy on H, 30% on C and 20% on S. H moves furthest.", "A mode at Γ or on the zone's boundary is too soft, beside the calculation's noise, to be sure of its frequency or that it's real, so the displacements are unsettled and may be far off, and the sums at 50 to 200 K are less sure than the rest.", "The dispersion's lines are in the reciprocal axes of the conventional cell, and run from Γ up to the wave that doubles the primitive cell. A point with * is interpolated, which is least sure for the lowest branches, and can make a real mode imaginary, or an imaginary one real. At ζ = 0 the longitudinal modes have their shift for that direction."]}, "run_times": {"this_property": ["r²SCAN+rVV10 single point, 334 runs: from 3 s (22 atoms, 64 k-points) to 42 s (110 atoms, 15 k-points) on 16 vCPUs, summing to 67 min.", "r²SCAN+rVV10 single point (22 atoms, 75 k-points): 24 s on 4 vCPUs (Intel Xeon).", "r²SCAN DFPT permittivity and Born charges with their ground state (22 atoms, 48 k-points, further k-points of its own for the field's response): 13 s on 16 vCPUs (Intel Xeon).", "phonopy, phonon spectrum and thermal properties from given force constants (22 atoms): 14 s on 4 vCPUs (AMD EPYC).", "phonopy, phonon spectrum and thermal properties from given force constants (22 atoms): 85 s on 1 vCPU (Intel Xeon).", "phonopy, phonon density of states from given force constants (22 atoms): 28 s on 1 vCPU (Intel Xeon).", "phonopy, phonon dispersion from given force constants (22 atoms): 1 s on 1 vCPU (Intel Xeon).", "Together these used 18 vCPU-hours."]}}